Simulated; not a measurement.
{"formula": "C6H6AgBF4N4", "space_group": "Pc", "property": "refractive index and optical absorption", "method": {"name": "r²SCAN+rVV10 by independent particles, moved to HSE06's gap, without excitons, local fields, phonons or spin–orbit coupling", "program": "dft", "known_error": "In our tests on 54 crystals with direct gaps over 1.2 eV, it missed the refractive index measured below the gap by 3% on average, while Abbe numbers were about a quarter too high, and absorption near the edge was often only half the measured."}, "notes": ["Local fields would lower the index and the absorption most for light polarised perpendicular to its chains.", "The onsets rest on HSE06's gap, which is too narrow in such halides, and leave out excitons, which lower a real edge and so take back part of that error. In our tests on five, that gap lay from 1.5 eV under the measured edge of absorption to 0.3 above it.", "Coordinates of k are in the reciprocal axes of the conventional cell.", "The remaining notes are on the crystal's structure and ground state.", "r²SCAN+rVV10 puts Cu's and Ag's filled d levels too high, so such a compound's gap is typically 0.6 to 1.1 eV too narrow, and can close."], "caution": "The crystal's structure or ground state is in some doubt; see the notes after the results.", "values": {"refractive_index_at_long_wavelengths": 1.69, "electronic_permittivity": 2.85, "refractive_index_at_589_nm": 1.72, "refractive_index_at_589_nm_by_polarisation": {"at 55° from a": 1.52, "along b": 1.78, "at 30° from c": 1.85}, "birefringence_at_long_wavelengths": 0.306, "birefringence_at_589_nm": 0.336, "abbe_number": 30, "onset_of_direct_absorption_at_1_per_μm_eV": 4.78, "onset_above_band_gap_eV": 0.18, "onset_of_direct_absorption_at_10_per_μm_eV": 5.14, "direct_absorption_at_589_nm_per_μm": 0, "efficiency_of_an_ideal_solar_cell_0.5_μm_thick_by_direct_absorption_percent": 0.0}, "structure": {"cell": {"a": 5.198, "b": 7.634, "c": 12.745, "beta": 115.1}, "sites": [["Ag", "2a", -0.0011, 0.1255, 0.0008], ["B", "2a", 0.0719, 0.4007, 0.5046], ["C", "2a", 0.3153, 0.0122, 0.3551], ["C", "2a", 0.4019, 0.228, 0.7786], ["C", "2a", 0.4366, 0.0473, 0.7817], ["C", "2a", 0.5592, 0.0549, 0.219], ["C", "2a", 0.5689, 0.2364, 0.2126], ["C", "2a", 0.6958, 0.0055, 0.6515], ["N", "2a", 0.2127, 0.1218, 0.8924], ["N", "2a", 0.2678, 0.2665, 0.8453], ["N", "2a", 0.7051, 0.2746, 0.1467], ["N", "2a", 0.7838, 0.129, 0.1086], ["H", "2a", 0.1964, 0.3832, 0.8606], ["H", "2a", 0.2993, 0.1435, 0.3833], ["H", "2a", 0.4584, 0.3278, 0.7325], ["H", "2a", 0.4936, 0.3379, 0.2511], ["H", "2a", 0.7333, 0.1379, 0.6314], ["H", "2a", 0.7487, 0.3931, 0.1221], ["F", "2a", 0.3646, 0.3943, 0.5348], ["F", "2a", 0.9395, 0.5027, 0.9005], ["F", "2a", 0.9574, 0.2332, 0.489], ["F", "2a", 1.0263, 0.4874, 0.5928]], "relaxed_in": "r²SCAN+rVV10", "starting_structure": "a measured one from the Crystallography Open Database"}, "ground_state": {"method": "r²SCAN+rVV10", "program": "dft", "energy_above_hull_meV_per_atom": 223, "magnetic_order": "none"}, "notes_on_the_results": {"notes": ["Every transition is moved up by 0.95 eV, which makes the least direct gap 4.60 eV, as in HSE06. That is also its band gap.", "The transition across r²SCAN+rVV10's least direct gap, at the zone-boundary point k = (0.5, 0.5, −1), is forbidden or nearly so: its Kane energy 2|p|²/m is under 0.01 eV. The first transition at that point whose mean Kane energy is 1 eV or more lies 0.50 eV higher.", "Some polarisation reaches 1 per μm at 4.76 eV, and at 4.97 eV all of them do, a spread of 0.21 eV. The first polarisation lies at 3° from a and the last along b, 90° apart.", "Up to 12 eV, the mean ε₂, smoothed, has peaks of 4.2 at 6.0 eV, 1.8 at 8.4 eV and 1.8 at 10.1 eV.", "The remaining notes are on the crystal's structure and ground state.", "The crystal's relaxation moved far from the starting structure.", "Its volume ends 8% smaller than in the measured structure from which it began. The calculation leaves out thermal and zero-point expansion."]}, "run_times": {"this_property": ["HSE06 single point with band energies (44 atoms, 18 k-points, bands at 6 k-points): 62 s on 16 vCPUs (AMD EPYC).", "r²SCAN+rVV10 single point with independent-particle optics, 2 runs (44 atoms, 36 k-points): 37 s (1 k-point for the optics, 68 empty bands) and 8.4 min (109 empty bands) on 16 vCPUs (AMD EPYC).", "Together these used 2.7 vCPU-hours."]}}